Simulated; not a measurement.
{"formula": "BaSb2O4", "space_group": "C2/m", "property": "lattice thermal conductivity", "of": {"temperature_K": 600}, "method": {"name": "the phonons' Boltzmann equation with three-phonon, four-phonon and isotope scattering, and wave-like tunnelling between branches, on forces from r²SCAN+rVV10", "program": "The DFT code, phono3py 4.13 and FourPhonon 1.3, with our own scripts for the force constants", "known_error": "In our tests near 300 K, some in PBEsol, crystals that were too anharmonic for this method or had imaginary modes came out at 0.3 to 4 times the measured value."}, "notes": ["The crystal is taken as perfectly ordered, and any mixing of its elements on one kind of site, as in a solid solution, would usually lower the conductivity, and greatly if their masses differ widely.", "An element's sites are numbered in the order in which the structure lists them.", "Wavevectors q are in the reciprocal axes of the conventional cell.", "The values leave out spin–orbit coupling.", "The remaining notes are on the crystal's structure and ground state.", "The gap in r²SCAN+rVV10 is typically 20 to 30% too narrow, by our tests."], "caution": "Some of these results are doubtful; see the notes after them.", "values": {"conductivity_W_per_m_K": null}, "structure": {"cell": {"a": 19.616, "b": 4.231, "c": 7, "beta": 95.86}, "sites": [["Ba", "4i", 0.2485, 0, 0.2486], ["Sb", "4i", 0.0901, 0, 0.7978], ["Sb", "4i", 0.4104, 0, 0.5788], ["O", "4i", 0.0959, 0, 0.5105], ["O", "4i", 0.185, 0, 0.8947], ["O", "4i", 0.3153, 0, 0.6173], ["O", "4i", 0.398, 0, 0.2879]], "relaxed_in": "r²SCAN+rVV10", "starting_structure": "a guess, made by putting other elements into another crystal's structure, and relaxing or resizing it with learned potentials"}, "ground_state": {"method": "r²SCAN+rVV10", "program": "dft", "energy_above_hull_meV_per_atom": 7, "magnetic_order": "none"}, "notes_on_the_results": {"notes": ["The conductivity isn't settled, since at 600 K the calculated widths of its phonons are on average 8.3% of their frequencies, and we trust this perturbation theory only up to 8%. The fitted force constants give no imaginary phonon.", "Much of the heat would pass by tunnelling between modes, which this method overestimates in a crystal of weakly bound layers, chains or molecules. The solution itself came to 1.65 W/(m K), as a mean over directions. That and the figures below may be far off, and count as no values. In our tests, crystals that were too anharmonic mostly came out at 0.4 to 0.9 times their measured conductivities, but CuI at 4 times. The force constants were fitted to the forces in 100 randomly displaced supercells, with Born charges found by perturbation theory with r²SCAN.", "By direction, the solution came to 0.60 W/(m K) along a, 3.50 along b and 0.85 along c. The lowest isn't settled, since much of it is tunnelling between modes, which this method overestimates across weakly bound layers or chains.", "The heat capacity is 1.90 MJ/(m³ K). In displacements as large as classical thermal motion's, the cubic forces are 22% of the harmonic ones. The strongest bonds set that figure, which says little of a loosely held atom. Over all the modes, most of which carry little heat, the phonons' widths are on average 8.3% of their frequencies. Four-phonon collisions make 17% of the scattering of those that carry the heat.", "Half of the heat is carried by phonons below 48 cm⁻¹, and nine tenths below 383, in a spectrum that reaches 740 and whose widest gap runs from 611 to 664. Half is carried by free paths of over 5.1 nm, in modes that hold 3.5% of the heat capacity. Half is carried by phonons that are faster than 1.9 km/s, and half by those that live longer than 2.8 ps. These medians follow whichever modes still carry the heat, so more scattering can raise them.", "By frequency, in steps of 100 cm⁻¹ from zero, the shares of the heat are 71, 9, 5, 6, 4 and 2%, with 3% above 600. By branch, counted from the lowest at each wavevector, the first 6 carry 20, 19, 15, 5, 4 and 2%, and the other 36 together 35%.", "These are the 8 modes with the largest shares of the heat on this mesh of 546 wavevectors, each with its number of equivalent wavevectors, its frequency, speed and lifetime, and their joint share: branch 2 at q = (0, 0, 1/7), ×2, 11 cm⁻¹, 1.6 km/s, 91 ps, 2.1%; branch 1 at q = (1/3, 1/13, 0), ×4, 12 cm⁻¹, 1.9 km/s, 30 ps, 1.6%; branch 3 at q = (1/3, 0, 0), ×2, 16 cm⁻¹, 2.6 km/s, 31 ps, 1.6%; branch 2 at q = (0, 1/13, 0), ×2, 11 cm⁻¹, 2.1 km/s, 38 ps, 1.4%; branch 3 at q = (1/3, 1/13, 0), ×4, 28 cm⁻¹, 4.0 km/s, 4.4 ps, 1.0%; branch 1 at q = (0, 1/13, 1/7), ×4, 9 cm⁻¹, 1.8 km/s, 17 ps, 0.8%; branch 3 at q = (0, 1/13, 1/7), ×4, 31 cm⁻¹, 3.7 km/s, 4.0 ps, 0.8%; branch 2 at q = (1/3, 1/13, 0), ×4, 16 cm⁻¹, 2.2 km/s, 12 ps, 0.8%. The modes nearest Γ also stand for the longer waves that the mesh misses, so their shares, and those of the lowest frequencies, depend on the mesh. The four-phonon rates are sampled at random, so the lifetime and share of a mode that is scattered mostly that way can be far off.", "It would be 19% higher without four-phonon scattering, the same with one isotope of each element, and 5% lower by relaxation times, which treat every collision as resisting the flow. Tunnelling between modes gives 27% of it, or 0.44 W/(m K), which is left out of the shares of the heat above. Our own correction for the longest sound waves, which phono3py's mesh samples poorly, gives 6% of the conductivity. In grains of 100 nm, whose walls scatter every phonon, it is 1.51 W/(m K), or 92% as much. That includes 0.44 W/(m K) of tunnelling, which was calculated again with the walls' scattering added to the modes' widths. Of the heat in those grains, tunnelling aside, half is carried below 59 cm⁻¹ and nine tenths below 397, and the lowest three branches carry 49%. Tunnelling isn't calculated again for the mean values without four-phonon scattering and with one isotope of each element, but is held at 0.44 W/(m K).", "By the fitted force constants, the lowest optical mode at Γ is 38 cm⁻¹, with 79% of its kinetic energy on Sb (42% on Sb2 and 37% on Sb1) and 12% on O; and the lowest mode of the waves that double the cell, at the zone-boundary point q = (1, 0, 0), is 8 cm⁻¹, moving the atoms mostly along b, with 54% of its kinetic energy on Sb (28% on Sb2 and 26% on Sb1), 32% on Ba and 15% on O. Under 40 cm⁻¹ the fit can be off by tens of cm⁻¹, and can hide a weak instability. A mode can be low because its atoms are heavy, so these shares needn't show which atom is held most loosely.", "At 600 K its phonons are strongly damped. Heat then also shifts their frequencies, which is left out, and can change the value by a third or more.", "In its harmonic spectrum, by frozen waves, a mode at Γ or on the zone's boundary is too soft, beside the calculation's noise, to be sure of its frequency or that it's real."]}, "run_times": {"this_property": ["Drawing of randomly displaced supercells: 2 s on 4 vCPUs (AMD EPYC).", "r²SCAN+rVV10 single point, 100 runs: from 7 s (70 atoms, 2 k-points) to 18 s (70 atoms, 6 k-points) on 16 vCPUs (AMD EPYC), summing to 19 min.", "r²SCAN+rVV10 single point, 4 runs (2 k-points): from 11 s (42 atoms) to 18 s (56 atoms) on 4 vCPUs (AMD EPYC), summing to 58 s.", "r²SCAN DFPT permittivity and Born charges with their ground state (14 atoms, 36 k-points, further k-points of its own for the field's response): 22 s on 16 vCPUs (AMD EPYC).", "phono3py and FourPhonon, phonon Boltzmann transport with three-phonon scattering and randomly sampled four-phonon processes, after a fit of force constants to given forces (14 atoms, 546 three-phonon q-points): 9.4 min on 16 vCPUs (AMD EPYC).", "Together these used 7.8 vCPU-hours."]}}